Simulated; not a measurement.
{"formula": "Ti4CuN2", "space_group": "Cmcm", "property": "optical response and colour of a metal", "method": {"name": "r²SCAN", "program": "dft", "known_error": "In our tests on 21 metals, its reflectance near 633 nm missed the measured one by 4 percentage points in the median, but by 19 to 28 in copper, TiN and AuAl₂, and in an earlier test by 38 in VN."}, "notes": ["The spectrum is that of independent particles, without local fields or spin–orbit coupling. The free electrons' damping isn't calculated, but taken as 0.1 eV. The transitions between bands are smeared by 0.1 eV, and their lifetimes, which would smooth peaks and dips, are left out.", "A reflectance is a flat surface's at normal incidence, and the colour is that of its mirror reflection in daylight. They and ε are means over polarisations. The film is free-standing and has that mean ε, and the sunlight is AM1.5G. The sphere is far smaller than the wavelength, and a value for a range is a mean over photon energy.", "The lowest plasmon is taken as the first energy at which ε₁ rises through zero with an ε₂ under 2, or under 5 if that zero is sharp. The strongest peak of energy loss can lie far higher. Over 8 eV ε₁ often grazes zero, so the plasmon can be many eV wide, and another zero could have counted. Its energy hasn't been tested against measurement."], "structure": {"cell": {"a": 3.05, "b": 10.241, "c": 10.756}, "sites": [["Ti", "4a", 0, 0, 0], ["Ti", "4c", 0, 0.4213, 0.25], ["Ti", "8f", 0, 0.2602, 0.606], ["Cu", "4c", 0, 0.1137, 0.25], ["N", "8f", 0, 0.3663, 0.0606]], "relaxed_in": "r²SCAN", "starting_structure": "a calculated one from the Alexandria database"}, "values": {"unscreened_plasma_energy_of_free_electrons_eV": 3.01, "least_unscreened_plasma_energy_over_polarisations_eV": 2.55, "polarisation_of_plasmon_and_onset": "along a", "lowest_plasmon_eV": 14.94, "interband_onset_eV": null, "reflectance_percent": {"450 nm": 46, "550 nm": 51, "633 nm": 54, "650 nm": 54}, "permittivity_at_633_nm": {"ε1": 0.31, "ε2": 20}, "interband_ε2": {"0.5 eV": 47, "0.75 eV": 51, "1 eV": 32, "1.25 eV": 27, "1.5 eV": 25, "2 eV": 19, "3 eV": 13, "5 eV": 8.2}, "colour_CIELAB": {"L*": 77, "a*": 1, "b*": 5, "C*": 5}, "sunlight_absorbed_by_an_opaque_piece_percent": 45, "daylight_through_a_10_nm_film_percent": 26, "width_of_hyperbolic_range_eV": 0.0, "absorption_of_a_small_sphere_in_water_um2_per_um3": {"400 to 700 nm": 16, "700 to 1350 nm": 5.0}, "mean_interband_ε2_from_800_to_2500_nm": 36}, "ground_state": {"method": "r²SCAN", "program": "dft", "energy_above_hull_meV_per_atom": 0, "magnetic_order": "none"}, "notes_on_the_results": {"notes": ["The free electrons' plasma energy is 3.01 eV (3.7 along a, 2.6 along b and 2.6 along c). The plasmon is given for light polarised along a, where the crystal conducts best. That polarisation's ε₁ first rises through zero at 0.57 eV, but with an ε₂ of 61 that is too damped to count as a plasmon. The lowest zero that is sharp, or has little loss, is the plasmon at 14.94 eV.", "Up to 8 eV, the mean ε₂ of the transitions between bands has a local peak of 52 at 0.7 eV. For light polarised along a, the ε₂ of the transitions between bands is already over 1 at 0.3 eV, the lowest energy that is looked at, so no onset is given. A clear window, in which it stays under 1 just above the plasmon, is looked for only where the plasmon lies under 5 eV.", "At 633 nm, by axis, ε is −3.1 + 19i along a, −0.54 + 19i along b and 4.5 + 22i along c. Depending on the polarisation, it reflects 56% along a, 53% along b and 52% along c, a contrast of 4 points.", "The absorption of a small sphere of it in water has no strong, clear peak between 0.5 and 5 eV, but rises to 52 μm² per μm³ by 5 eV. The sphere's plasmon needs ε₁ near −3.5 and a small ε₂.", "From 0.76 eV to 2.62 eV, ε₁ is negative for one polarisation and positive for another, and that is the widest of several such stretches. But to count as hyperbolic it has to be larger in size than ε₂ in both, and no such range is 0.05 eV wide. Within that stretch it comes nearest at 1.02 eV, where ε is −12 + 32i along a, 0.87 + 42i along b and 8.2 + 23i along c."]}, "run_times": {"this_property": ["r²SCAN single point with independent-particle optics (14 atoms, 384 k-points, 192-point k-mesh for the optics, 174 bands, k·p interpolation between the k-points): 3.7 min on 4 vCPUs (AMD EPYC)."]}}